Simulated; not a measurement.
{"material": "Ba on ZnO(10-10)", "family": "contacts to zinc oxide and gallium oxide", "design": {"semiconductor": "ZnO", "face": "(10-10)", "contact": "Ba"}, "name": "Ba on ZnO(10-10)", "semiconductor": "ZnO", "semiconductor_face": "(10-10)", "contact": "Ba", "contact_structure": "bcc", "contact_space_group": "Im-3m", "spin": "none, so any magnetic order is left out", "terminating_element": null, "segregated_element": null, "method": "Periodic cells of alternating semiconductor and contact, each with two interfaces and its own orientation of the contact, which takes the strain. The learned potential PET-MAD chose each cell's endings and arrangement. Our DFT code then relaxed all but the semiconductor's middle in r²SCAN (PAW, 480 eV). A barrier joins r²SCAN's Fermi level to the bulk's HSE06 band edges through the electrostatic potential in that middle, with spin–orbit coupling in the valence edge. It and the interface energy are means of the cell's two interfaces. The interface energy is against the bulk semiconductor and the strained contact, whose strain energy is the learned potential's, at the chemical potentials given, which are in the middle of any range that is left free, and against the pure element for any added atoms. That with no reservoir has each cell at the potentials that favour it least, of those that the two crystals allow. A relaxation has settled once its forces are under 0.12 eV/Å and the next step promises under 0.03 eV, or once they are under 0.35 eV/Å and two steps have gained under 0.03 eV.", "check_against_measurements": {"summary": "This method failed its comparison with measurements on such contacts. Against published electron barriers of 28 contacts on ZnO and β-Ga₂O₃, it was 0.57 eV off (root mean square), and 0.28 eV too low on average. The difference between two contacts was 0.75 eV off, which is worse than the 0.25 eV of predicting none, as it makes barriers vary with the metal far more than measured ones do. Compounds and interface energies are unchecked. That comparison came before the search was made to favour stoichiometric faces, and a rerun of most of its cases was still worse than predicting none. The calculated gaps of ZnO and β-Ga₂O₃ are only 2.50 and 4.19 eV, against a measured 3.35 (as quoted in Allen's thesis, University of Canterbury, 2008) and 4.88 (as quoted by Mock et al., Physical Review B 96, 245205, 2017), so hole barriers are probably too low. So these values are this method's, and aren't known to be a real contact's.", "properties": {}}, "notes": ["every interface is clean and at 0 K; the search lets the outer 3 to 4 Å of each crystal mix, which for a reactive metal can take up most or all of the contact, as that may be only 11 Å thick", "the search is short and can miss the lowest arrangement, and the barriers have no image lowering or band bending", "the k-mesh is shifted to leave out the zone's centre, so states at a band's very edge aren't sampled; a negative barrier means that the Fermi level lies in the band, and its size is rough", "VASP supplied the band edges' small steps from the k-mesh to the true extrema, and the spin–orbit shift", "in choosing the cells, any more or less O than a stoichiometric face has was priced at whichever end of the semiconductor's range of chemical potentials favours it least"], "caution": "Some of these results are doubtful; see the notes after them.", "electron_barrier_eV": -0.06, "hole_barrier_eV": 2.56, "hse06_band_gap_eV": 2.5, "interface_energy_J_per_m2": -4.53, "interface_energy_with_no_reservoir_J_per_m2": -2.72, "values_are": "means over the cells", "cells_without_a_result": 0, "barrier_standard_error_eV": 0.27, "barrier_standard_error_is": "from the 0.27 eV by which such a contact's cells usually scatter", "chemical_potentials_against_the_elements_eV": {"Zn": -1.64, "O": -1.64, "Ba": 0.0}, "cells": [{"contact_face": "(100)", "contact_strains_percent": [3.1, -4.1], "area_angstrom2": 50.8, "formula": "Ba13O50Zn43", "electron_barrier_eV": -0.06, "hole_barrier_eV": 2.56, "interface_energy_J_per_m2": -4.53, "rough_electron_barriers_at_the_semiconductors_upper_and_lower_faces_from_the_field_in_its_middle_eV": [0.06, -0.18], "k_mesh": [6, 4, 1], "largest_force_eV_per_angstrom": 0.046, "relaxation_settled": true, "thickest_mixed_layer_angstrom": 4.4, "contact_atoms": 13, "contact_atoms_over_3.6_angstrom_from_the_semiconductors": 0, "structure_from_the_learned_potential": {"lattice_angstrom": [[0.0, 5.226, 0.0], [-9.716, 0.0, 0.0], [-1.295, -0.388, 33.702]], "species": ["O", "O", "O", "Ba", "Ba", "O", "Ba", "Ba", "Zn", "Zn", "O", "O", "Zn", "O", "Zn", "O", "Zn", "O", "Zn", "O", "Zn", "O", "O", "O", "Zn", "Zn", "Zn", "Zn", "O", "Zn", "O", "Zn", "O", "Zn", "O", "Zn", "O", "Zn", "O", "Zn", "O", "Zn", "O", "Zn", "O", "Zn", "O", "Zn", "O", "Zn", "O", "Zn", "O", "Zn", "O", "Zn", "O", "Zn", "O", "Zn", "O", "Zn", "O", "Zn", "O", "Zn", "O", "Zn", "O", "Zn", "O", "Zn", "O", "Zn", "O", "Zn", "Zn", "O", "Zn", "O", "O", "O", "Zn", "Zn", "O", "Zn", "O", "O", "Zn", "O", "Zn", "Ba", "Zn", "O", "O", "Ba", "Ba", "Ba", "Ba", "O", "O", "O", "Ba", "Ba", "Ba", "Ba"], "cartesian_positions_angstrom": [[-9.713, 3.168, -14.005], [-6.399, 0.496, -13.471], [-2.427, 0.586, -13.59], [-7.177, 3.143, -13.576], [-2.018, 3.202, -12.688], [-7.232, 2.924, -11.13], [-4.777, 0.76, -11.134], [-8.228, 0.533, -10.971], [-1.619, 1.187, -9.622], [-6.167, 3.326, -9.565], [-6.405, 0.152, -9.443], [-3.107, 0.095, -9.406], [-3.713, 3.341, -9.374], [-0.218, 5.104, -9.339], [-0.637, 3.262, -9.244], [-6.483, 3.214, -7.58], [-6.465, 5.26, -7.514], [-3.232, 3.234, -7.436], [-3.255, 5.243, -7.392], [-0.024, 3.185, -7.394], [-9.673, 5.191, -7.332], [-1.614, 0.625, -6.528], [-8.059, 0.624, -6.54], [-4.873, 0.639, -6.539], [-8.05, 2.609, -6.579], [-4.904, 2.622, -6.561], [-1.656, 2.596, -6.468], [-4.862, 0.001, -4.655], [-4.861, 3.245, -4.693], [-1.621, 0.004, -4.63], [-1.622, 3.259, -4.644], [-8.089, -0.007, -4.648], [-8.094, 3.237, -4.704], [-6.478, 2.62, -3.74], [-6.478, 0.64, -3.74], [-3.239, 2.62, -3.74], [-3.239, 0.64, -3.74], [0.0, 2.62, -3.74], [0.0, 0.64, -3.74], [-3.239, 0.008, -1.87], [-3.239, 3.253, -1.87], [0.0, 0.008, -1.87], [0.0, 3.253, -1.87], [-6.478, 0.008, -1.87], [-6.478, 3.253, -1.87], [-4.858, 2.62, -0.935], [-4.858, 0.64, -0.935], [-1.619, 2.62, -0.935], [-1.619, 0.64, -0.935], [-8.097, 2.62, -0.935], [-8.097, 0.64, -0.935], [-1.619, 0.008, 0.935], [-1.619, 3.253, 0.935], [-8.097, 0.008, 0.935], [-8.097, 3.253, 0.935], [-4.858, 0.008, 0.935], [-4.858, 3.253, 0.935], [-3.239, 2.62, 1.87], [-3.239, 0.64, 1.87], [0.0, 2.62, 1.87], [0.0, 0.64, 1.87], [-6.478, 2.62, 1.87], [-6.478, 0.64, 1.87], [0.0, 0.008, 3.74], [0.0, 3.253, 3.74], [-6.478, 0.008, 3.74], [-6.478, 3.253, 3.74], [-3.239, 0.008, 3.74], [-3.239, 3.253, 3.74], [-1.627, 2.624, 4.686], [-1.623, 0.629, 4.739], [-8.098, 2.619, 4.622], [-8.111, 0.653, 4.623], [-4.849, 2.619, 4.663], [-4.84, 0.641, 4.652], [-8.167, 5.246, 6.459], [-4.759, 5.211, 6.49], [-8.135, 3.268, 6.499], [-1.668, 5.237, 6.613], [-4.788, 3.233, 6.562], [-1.66, 3.234, 6.598], [-6.471, 0.663, 7.165], [-6.468, 2.622, 7.307], [-0.035, 2.66, 7.458], [-9.702, 0.655, 7.538], [-3.248, 2.557, 7.626], [-3.278, 0.556, 7.676], [-6.562, 2.82, 9.308], [-0.25, 5.064, 9.392], [-3.2, 3.115, 9.484], [-2.746, 5.06, 9.545], [-6.426, 0.178, 9.486], [-8.478, 2.788, 9.579], [-8.755, 1.084, 10.562], [-4.136, 0.33, 11.039], [-1.419, 2.386, 11.105], [-4.865, 2.831, 11.188], [-8.547, 0.15, 12.954], [-3.84, 0.134, 13.531], [-3.018, 2.737, 13.35], [-8.847, 2.7, 13.888], [-6.309, -0.043, 14.045], [-1.255, 2.77, 15.113], [-6.677, 2.776, 15.003], [-5.802, 0.138, 18.69], [-11.298, 0.193, 18.864]]}, "structure_relaxed_in_r2scan": {"lattice_angstrom": [[0.0, 5.226, 0.0], [-9.716, 0.0, 0.0], [-1.301, -0.404, 33.869]], "species": ["O", "O", "O", "Ba", "Ba", "O", "Ba", "Ba", "Zn", "Zn", "O", "O", "Zn", "O", "Zn", "O", "Zn", "O", "Zn", "O", "Zn", "O", "O", "O", "Zn", "Zn", "Zn", "Zn", "O", "Zn", "O", "Zn", "O", "Zn", "O", "Zn", "O", "Zn", "O", "Zn", "O", "Zn", "O", "Zn", "O", "Zn", "O", "Zn", "O", "Zn", "O", "Zn", "O", "Zn", "O", "Zn", "O", "Zn", "O", "Zn", "O", "Zn", "O", "Zn", "O", "Zn", "O", "Zn", "O", "Zn", "O", "Zn", "O", "Zn", "O", "Zn", "Zn", "O", "Zn", "O", "O", "O", "Zn", "Zn", "O", "Zn", "O", "O", "Zn", "O", "Zn", "Ba", "Zn", "O", "O", "Ba", "Ba", "Ba", "Ba", "O", "O", "O", "Ba", "Ba", "Ba", "Ba"], "cartesian_positions_angstrom": [[-9.694, 3.3, -13.994], [-6.332, 0.489, -13.426], [-2.445, 0.621, -13.499], [-7.159, 3.161, -13.565], [-2.017, 3.253, -12.715], [-7.224, 2.916, -11.116], [-4.729, 0.741, -11.185], [-8.192, 0.522, -10.995], [-1.633, 1.219, -9.62], [-6.159, 3.339, -9.568], [-6.372, 0.135, -9.452], [-3.069, 0.035, -9.398], [-3.628, 3.295, -9.375], [-0.208, 5.158, -9.341], [-0.69, 3.323, -9.269], [-6.484, 3.22, -7.568], [-6.462, 5.268, -7.531], [-3.251, 3.237, -7.41], [-3.262, 5.244, -7.408], [-0.036, 3.203, -7.406], [-9.674, 5.209, -7.352], [-1.617, 0.63, -6.524], [-8.058, 0.634, -6.542], [-4.874, 0.638, -6.532], [-8.065, 2.619, -6.594], [-4.913, 2.619, -6.559], [-1.654, 2.601, -6.477], [-4.863, -0.002, -4.663], [-4.863, 3.246, -4.68], [-1.622, 0.004, -4.641], [-1.622, 3.259, -4.64], [-8.088, -0.005, -4.66], [-8.095, 3.241, -4.701], [-6.478, 2.62, -3.74], [-6.478, 0.64, -3.74], [-3.239, 2.62, -3.74], [-3.239, 0.64, -3.74], [0.0, 2.62, -3.74], [0.0, 0.64, -3.74], [-3.239, 0.008, -1.87], [-3.239, 3.253, -1.87], [0.0, 0.008, -1.87], [0.0, 3.253, -1.87], [-6.478, 0.008, -1.87], [-6.478, 3.253, -1.87], [-4.858, 2.62, -0.935], [-4.858, 0.64, -0.935], [-1.619, 2.62, -0.935], [-1.619, 0.64, -0.935], [-8.097, 2.62, -0.935], [-8.097, 0.64, -0.935], [-1.619, 0.008, 0.935], [-1.619, 3.253, 0.935], [-8.097, 0.008, 0.935], [-8.097, 3.253, 0.935], [-4.858, 0.008, 0.935], [-4.858, 3.253, 0.935], [-3.239, 2.62, 1.87], [-3.239, 0.64, 1.87], [0.0, 2.62, 1.87], [0.0, 0.64, 1.87], [-6.478, 2.62, 1.87], [-6.478, 0.64, 1.87], [0.0, 0.008, 3.74], [0.0, 3.253, 3.74], [-6.478, 0.008, 3.74], [-6.478, 3.253, 3.74], [-3.239, 0.008, 3.74], [-3.239, 3.253, 3.74], [-1.627, 2.62, 4.696], [-1.624, 0.628, 4.73], [-8.099, 2.616, 4.632], [-8.11, 0.652, 4.616], [-4.848, 2.616, 4.674], [-4.841, 0.641, 4.644], [-8.158, 5.251, 6.469], [-4.757, 5.217, 6.498], [-8.127, 3.274, 6.488], [-1.661, 5.245, 6.627], [-4.784, 3.236, 6.554], [-1.654, 3.242, 6.589], [-6.464, 0.665, 7.174], [-6.464, 2.625, 7.323], [-0.028, 2.658, 7.453], [-9.701, 0.672, 7.515], [-3.24, 2.562, 7.637], [-3.27, 0.564, 7.661], [-6.573, 2.848, 9.313], [-0.219, 5.05, 9.388], [-3.192, 3.118, 9.485], [-2.723, 5.057, 9.578], [-6.397, 0.2, 9.528], [-8.486, 2.792, 9.574], [-8.717, 1.085, 10.537], [-4.113, 0.343, 11.054], [-1.415, 2.375, 11.157], [-4.835, 2.841, 11.212], [-8.624, 0.149, 12.917], [-3.866, 0.142, 13.574], [-3.009, 2.757, 13.348], [-8.958, 2.717, 13.762], [-6.357, -0.037, 13.913], [-1.291, 2.782, 15.161], [-6.771, 2.788, 14.912], [-5.786, 0.148, 18.827], [-11.327, 0.198, 19.009]]}}], "notes_on_the_results": {"notes": ["in cell 1 the two interfaces together hold much more O than the semiconductor's formula gives, as the search could add and remove atoms; a real contact with less O to draw on could have another barrier", "in cell 1 none of the contact's atoms is clear of the semiconductor's, so the Fermi level is the reacted layer's, which needn't be a metal", "at electron barriers under 0.37 eV the Fermi level is inside r²SCAN's own conduction band, whose electrons may hold the barrier up", "in its cell the two crystals have mixed, so the interface isn't abrupt: the barrier there is that of the mixed layer found, and not of the contact's own crystal and face, and the interface energy includes the heat of that reaction, as far as this thin cell and short search let it go", "the search could add or remove atoms at the chemical potentials given, as if from a reservoir, and the interface energy includes what that gained; had the two crystals been their only source, with pure elements left over, the same cells would give −2.72 J/m², or less if those elements reacted in turn"]}, "run_times": ["structure search with the learned potential PET-MAD, 2 runs (106 to 157 atoms): 516 to 589 s each on 16 vCPUs (AMD EPYC).", "r²SCAN relaxation in our DFT code (106 atoms): 134 s on 16 vCPUs (AMD EPYC).", "r²SCAN single point in our DFT code (106 atoms): 355 s on 16 vCPUs (AMD EPYC)."]}